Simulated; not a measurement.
{"formula": "Sc4Nb2Si3C3", "space_group": "C2/c", "property": "orbital make-up of the electronic states", "method": {"name": "r²SCAN, with Löwdin's projections of the states", "program": "our DFT code", "known_error": "In our tests on 61 crystals, our DFT code and VASP agreed within 0.05 eV on a centre and 1 point on a share nine times in ten, but another choice of orbitals often changes a share by 10 to 60% of itself, and typically moves a centre by 0.1 eV, or by 0.3 for an early metal's d and 0.7 for a metal's p."}, "notes": ["Our DFT code projects the states on free atoms' orbitals, made orthogonal by Löwdin's method, and our own script averages over energy, so counts and shares are approximate.", "A shell's centre is the mean energy of the middle 80% of its filled states, over all its element's atoms, and its marks are the means around their 10% and 90% points. Its count includes its share of the bonds, so a formally empty shell has one too.", "Energies are from the Fermi level, and states are counted down to −17 eV. A shell may have gaps between its marks, so its centre is a mean and needn't be a level. Weight in a distant band can pull a mark far out, and the centre too.", "Densities of states are of both spins, and are converged to about 5%, except beside narrow peaks and in dips. Those at the Fermi level are averaged over about 0.1 eV, so beside a steep edge they take in its tail.", "The rest of the states lies in shells that aren't named, such as most elements' outer s, or in no orbital, as between the atoms. Most metals' empty p shells aren't projected on, so their neighbours' counts and shares take in part of that weight.", "The d shell of Sc is wide enough to take in part of the neighbours' states, so its weight in the filled states and at the Fermi level can be too high."], "structure": {"cell": {"a": 9.787, "b": 5.66, "c": 13.779, "beta": 104.06}, "sites": [["Sc", "8f", 0.116, 0.0757, 0.0979], ["Sc", "8f", 0.2131, 0.0881, 0.4022], ["Nb", "8f", 0.0598, 0.4129, 0.9198], ["Si", "4e", 0, 0.8465, 0.25], ["Si", "8f", 0.1305, 0.4551, 0.2489], ["C", "4c", 0.25, 0.25, 0], ["C", "8f", 0.0805, 0.2585, 0.5002]], "relaxed_in": "r²SCAN", "starting_structure": "a calculated one from the Open Quantum Materials Database"}, "values": {"filled_shells": {"Sc 3d": {"electrons_per_atom": 1.8, "centre_eV": -2.4, "lower_mark_eV": null, "upper_mark_eV": -0.3}, "Nb 4d": {"electrons_per_atom": 4.1, "centre_eV": null, "lower_mark_eV": null, "upper_mark_eV": -0.7}, "Si 3p": {"electrons_per_atom": 3.0, "centre_eV": -2.94, "lower_mark_eV": null, "upper_mark_eV": -1.1}, "C 2p": {"electrons_per_atom": 3.3, "centre_eV": -3.05, "lower_mark_eV": -4.5, "upper_mark_eV": -1.7}}, "states_at_the_fermi_level_per_eV_per_atom": 0.39, "mean_states_per_eV_per_atom_in_ranges_from_the_fermi_level": {"−1.5 to 0 eV": 0.31, "−0.3 to 0 eV": 0.41, "0 to 0.3 eV": 0.33, "0 to 1.5 eV": 0.42}, "shares_at_the_fermi_level_percent": {"Sc 3d": 41, "Nb 4d": 34, "Si 3p": 12, "C 2p": 7, "the rest": 6}, "states_at_the_fermi_level_per_eV_per_atom_of_its_element": {"Sc 3d": 0.49, "Nb 4d": 0.81, "Si 3p": 0.18, "C 2p": 0.11}}, "ground_state": {"method": "r²SCAN", "program": "our DFT code", "energy_above_hull_meV_per_atom": 72, "magnetic_order": "none"}, "notes_on_the_results": {"notes": ["Part of Nb 4d lies far down, among the s bands, which pull its lower mark down to −8.2 eV, and can pull its centre too, which comes out at −3.25 eV, so neither is given as a value.", "Part of Sc 3d lies far down, among the s bands, which pull its lower mark down to −7.3 eV, so that isn't given as a value.", "Part of Si 3p lies far down, among the s bands, which pull its lower mark down to −6.9 eV, so that isn't given as a value.", "Within 1.5 eV of the Fermi level the density of states, per eV and atom and averaged over about 0.1 eV, is highest (0.61) at the lower end of that range. Within 1.5 eV of the Fermi level it is lowest (0.084) at −1.00 eV."]}, "run_times": {"this_property": ["Our DFT code, r²SCAN single point with density of states (24 atoms, 8×8×8 k-mesh, 14×14×14 k-mesh for the density of states): 3.1 min on 16 vCPUs (AMD EPYC)."]}}